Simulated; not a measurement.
{"conductor": "RuAl (CsCl type)", "boundary": "Σ5 (210)[001] symmetric tilt boundary", "disorientation_deg": 36.9, "guest": "Ni in place of Ru", "series": ["The resistance that guests add to the Σ5 (210)[001] symmetric tilt boundary of RuAl (CsCl type)", "The resistance that Ni adds to conductors' grain boundaries"], "method": "Landauer transmission at zero bias between two semi-infinite perfect crystals, from plane-wave PAW DFT in our DFT code, in r²SCAN, PBEsol and LAK (the meta-GGA of Lebeda, Aschebrock and Kümmel), all on one structure. The junction's potential comes from a slab of 158 atoms, with about 15 Å or more of each crystal, k-points that span 38 Å or more, a Gaussian smearing of 0.1 eV and no search for lower electronic states. Each crystal's potential comes from a bulk run of its own. The plane waves fade out smoothly around 480 eV in r²SCAN, 360 eV in PBEsol and 570 eV in LAK. The conductance per area, G, is averaged over the electrons' energies at 300 K, with the atoms at rest, and is summed over 572 inequivalent k-points in r²SCAN, which the program refined. With G₁ and G₂ the perfect crystals' ballistic conductances, the specific resistance is 1/G − (1/G₁ + 1/G₂)/2, a formula that takes the arriving electrons' directions to be randomised. 1 fΩ m² is 10⁻¹⁵ Ω m². Those sizes and methods are of the cell with 2.51 guests per nm². The clean boundary has the same cutoffs, in its own repeat.", "structure_found_by": "The clean boundary is flat, ordered and at 0 K. 1,671 trials on interatomic potentials, ranked by the learned potential PET-MAD, proposed its forms, at the crystal's own composition. r²SCAN relaxed the best in a periodic bicrystal, whose boundaries are about 12 Å apart, and this is the lowest that ended soundly, or the simplest that ties with it. It was then set between two perfect crystals at r²SCAN's lattice, which were held at the offset of that bicrystal's grains, and r²SCAN relaxed the 24 Å between them again, in a slab with about 7 Å or more of each. At 0.84 guests per nm², a learned potential proposed the guest's sites, r²SCAN relaxed 9 of them, and the lowest sound one was taken. Each denser cell starts from that site in a smaller repeat, with no new search, so it needn't be the lowest form at its coverage, and whether it would form wasn't calculated. Every cell was relaxed as a bicrystal with guests at one of its two boundaries, whose grains could part and slide, and then between perfect crystals as the clean one was. The guests are an ordered array, and not a random one. The dilute guest had no moment over 0.1 μB, so no cell has spin.", "tests": "On 15 ordered grain boundaries in 11 conductors, 25 Å of each crystal in the slab changed the resistance by at most 0.5%. Relaxing a region about 10 Å thicker around each of those boundaries changed its resistance by at most 2%. As a second code, SIESTA with TBtrans repeated 200 of our smaller ordered boundaries in PBEsol, on the same structures and by the same formula. Of those, 95 had a guest, and 183 were drawn at random. It gave no result on 2 more. Our DFT code's whole resistance differed from SIESTA's by a median 1.3%, and by at most 20%. In seven null tests, in which the guest was the host's own atom in a shaken supercell, the resistance came within 1.5% of the clean boundary's, and our margin for a real change is twice that. Without the refined run, what the guests add in the main method moved by a median 0.2% of the clean boundary's resistance, and by at most 3%, in 51 cells of 19 cases. A null test at copper's coherent twin was then 3.6% off, so without that run the margin is 7% at a boundary that reflects under a tenth.", "lab_check": "We found no usable measurement of what a known amount of an impurity adds to a boundary's resistance. On elemental metals' clean boundaries this method missed its lab check, as in earlier studies, since real polycrystals resisted up to several times as much.", "the_dilute_site": {"about": "In r²SCAN, PBEsol and RPBE, on r²SCAN's structures, scaled to each method's lattice, at a fixed length and at 0 K. A negative energy favours the boundary over the guest's lowest such site in the bulk. In 20 tests, twice the area moved such an energy by about 0.04 eV on average (3 to 6% of the mean size), and by 0.2 eV at most. The lab check above isn't of these energies.", "sort": "in place of Ru", "distance_from_the_boundary's_plane_A": 1.63, "segregation_energy_eV": {"r²SCAN": 0.12, "PBEsol": 0.05, "RPBE": 0.09}}, "by_coverage": [{"guests_per_nm2": 0.84, "guests'_spacing_along_their_rows_and_between_those_A": [8.9, 13.3], "doubts": ["Some of these results are doubtful; see the notes after them."], "results": {"r²SCAN": {"specific_resistance_fOhm_m2": 1.93, "conductance_per_fOhm_m2": 0.3729, "perfect_crystal's_ballistic_conductance_per_fOhm_m2": 1.34, "percent_of_channels_reflected": 72.1, "program's_estimate_of_the_k_sum's_error_in_the_conductance_percent": 0.8}, "PBEsol": {"specific_resistance_fOhm_m2": 1.82, "conductance_per_fOhm_m2": 0.3895, "perfect_crystal's_ballistic_conductance_per_fOhm_m2": 1.34, "percent_of_channels_reflected": 70.9, "program's_estimate_of_the_k_sum's_error_in_the_conductance_percent": 0.9}, "LAK": {"specific_resistance_fOhm_m2": 2.09, "conductance_per_fOhm_m2": 0.3523, "perfect_crystal's_ballistic_conductance_per_fOhm_m2": 1.33, "percent_of_channels_reflected": 73.5, "program's_estimate_of_the_k_sum's_error_in_the_conductance_percent": 0.9}}, "clean_boundary's_specific_resistance_fOhm_m2": {"r²SCAN": 1.81, "PBEsol": 1.7, "LAK": 1.95}, "added_resistance_fOhm_m2": {"r²SCAN": 0.13, "PBEsol": 0.12, "LAK": 0.14}, "added_as_percent_of_the_clean": {"r²SCAN": 7, "PBEsol": 7, "LAK": 7}, "agreement": "All 3 methods with a value have it raise the resistance, by 7%.", "in_r²SCAN": {"guest's_neighbours_within_1.25_times_its_shortest_bonds_A": {"Al": [2.42, 2.43, 2.52, 2.52, 2.62, 2.62, 2.62, 2.62], "Ru": [2.77, 2.89, 2.94, 2.94]}, "widening_over_the_clean_boundary_A": -0.01, "grains'_slide_from_the_start_A": 0.02, "largest_change_in_a_distance_under_3.5_A_from_the_start_A": 0.02, "guest's_Bader_charge_e": "left out, as the program doubted its basins"}, "notes_on_the_results": {"doubts": ["In r²SCAN and PBEsol and LAK this cell or the clean one lacks the second, refined self-consistent run, so their difference is less sure.", "In the transmission's longer slab r²SCAN leaves a force of 0.16 eV/Å on a relaxed atom."]}}, {"guests_per_nm2": 2.51, "guests'_spacing_along_their_rows_and_between_those_A": [3.0, 13.4], "doubts": ["Some of these results are doubtful; see the notes after them."], "results": {"r²SCAN": {"specific_resistance_fOhm_m2": 2.18, "conductance_per_fOhm_m2": 0.3418, "perfect_crystal's_ballistic_conductance_per_fOhm_m2": 1.34, "percent_of_channels_reflected": 74.4, "program's_estimate_of_the_k_sum's_error_in_the_conductance_percent": 0.9}, "PBEsol": {"specific_resistance_fOhm_m2": 2.04, "conductance_per_fOhm_m2": 0.3596, "perfect_crystal's_ballistic_conductance_per_fOhm_m2": 1.34, "percent_of_channels_reflected": 73.2, "program's_estimate_of_the_k_sum's_error_in_the_conductance_percent": 0.8}, "LAK": {"specific_resistance_fOhm_m2": 2.37, "conductance_per_fOhm_m2": 0.3206, "perfect_crystal's_ballistic_conductance_per_fOhm_m2": 1.33, "percent_of_channels_reflected": 75.9, "program's_estimate_of_the_k_sum's_error_in_the_conductance_percent": 0.8}}, "clean_boundary's_specific_resistance_fOhm_m2": {"r²SCAN": 1.81, "PBEsol": 1.7, "LAK": 1.95}, "added_resistance_fOhm_m2": {"r²SCAN": 0.37, "PBEsol": 0.34, "LAK": 0.42}, "added_as_percent_of_the_clean": {"r²SCAN": 21, "PBEsol": 20, "LAK": 22}, "agreement": "All 3 methods with a value have it raise the resistance, by 20% to 22%.", "in_r²SCAN": {"guest's_neighbours_within_1.25_times_its_shortest_bonds_A": {"Al": [2.39, 2.39, 2.52, 2.52, 2.6, 2.6, 2.62, 2.62], "Ru": [2.79, 2.85], "Ni": [2.98, 2.98]}, "widening_over_the_clean_boundary_A": -0.04, "grains'_slide_from_the_start_A": 0.17, "largest_change_in_a_distance_under_3.5_A_from_the_start_A": 0.19, "guest's_Bader_charge_e": "left out, as the program doubted its basins"}, "notes_on_the_results": {"doubts": ["In r²SCAN and PBEsol and LAK this cell or the clean one lacks the second, refined self-consistent run, so their difference is less sure.", "In the transmission's longer slab r²SCAN leaves a force of 0.16 eV/Å on a relaxed atom."]}}], "the_boundary": {"about": "In r²SCAN, for the clean boundary in the periodic bicrystal. A bond joins unlike atoms within 3.23 Å. An atom is disturbed if its neighbours lie, as a root mean square, over a tenth of the shortest bond from their places in either grain.", "lattice_constants_A": [2.983, 2.983, 2.983], "energy_J_m2": 1.198, "excess_volume_A3_per_A2": 0.22, "repeat's_area_A2": 39.8, "the_boundary's_plane_is": "no mirror or glide plane", "disturbed_atoms_per_nm2": 40.2, "net_bonds_missing_per_nm2": 15.1, "shortest_distances_A": {"bicrystal": {"Al–Al": 2.62, "Al–Ru": 2.42, "Ru–Ru": 2.56}, "bulk": {"Al–Al": 2.98, "Al–Ru": 2.58, "Ru–Ru": 2.98}}}, "structure_at_2.51_guests_per_nm2": {"guest's_place_among_the_atoms_between_counted_from_0": 31, "repeat_in_the_plane_A": [[2.983, 0.0, 0.0], [0.0, 13.3405, 0.0]], "lower_crystal": {"fills_the_heights_below_A": -0.248, "vectors_A": [[2.983, 0.0, 0.0], [0.0, 6.6703, 0.0], [0.0, -2.6681, 1.3341]], "atoms_A": [["Ru", 0.001, 11.811, 3.421], ["Al", 1.493, 11.144, 5.422]]}, "atoms_between_A": [["Al", 1.493, 8.476, 0.082], ["Al", 1.493, 1.805, 0.081], ["Ru", 0.001, 3.806, 0.745], ["Ru", 0.001, 10.477, 0.749], ["Al", 1.493, 5.81, 1.42], ["Al", 1.493, 12.471, 1.429], ["Ru", 0.001, 1.135, 2.077], ["Ru", 0.001, 7.815, 2.082], ["Al", 1.493, 3.144, 2.742], ["Al", 1.493, 9.814, 2.75], ["Ru", 0.001, 11.804, 3.444], ["Ru", 0.001, 5.146, 3.419], ["Al", 1.493, 0.475, 4.081], ["Al", 1.493, 7.159, 4.074], ["Ru", 0.001, 9.165, 4.755], ["Ru", 0.001, 2.482, 4.736], ["Al", 1.493, 11.124, 5.5], ["Al", 1.493, 4.481, 5.422], ["Ru", 0.001, 6.512, 6.066], ["Ru", 0.001, 13.14, 6.072], ["Al", 1.493, 1.808, 6.726], ["Al", 1.493, 8.502, 6.742], ["Ru", 0.001, 3.793, 7.42], ["Ru", 0.001, 10.432, 7.568], ["Al", 1.493, 5.823, 7.975], ["Al", 1.493, 12.466, 8.014], ["Ru", 0.001, 1.103, 8.739], ["Ru", 0.001, 7.792, 8.837], ["Al", 1.493, 3.066, 9.421], ["Al", 1.493, 9.733, 9.645], ["Ru", 0.001, 5.168, 9.938], ["Ni", 0.001, 11.863, 9.957], ["Al", 1.493, 0.553, 10.596], ["Ru", 1.493, 7.109, 10.809], ["Ru", 0.001, 2.486, 11.638], ["Al", 1.493, 11.46, 11.787], ["Al", 1.493, 4.554, 11.79], ["Ru", 0.001, 9.499, 11.961], ["Al", 1.493, 7.711, 13.132], ["Al", 1.493, 1.032, 13.151], ["Ru", 0.001, 5.606, 13.478], ["Ru", 0.001, 12.323, 13.552], ["Al", 1.493, 10.286, 14.208], ["Al", 1.493, 3.66, 14.336], ["Ru", 0.002, 8.343, 14.97], ["Ru", 0.001, 1.693, 14.962], ["Al", 1.493, 6.314, 15.575], ["Al", 1.493, 13.0, 15.606], ["Ru", 0.001, 11.007, 16.227], ["Ru", 0.001, 4.365, 16.272], ["Al", 1.493, 9.04, 16.961], ["Al", 1.493, 2.372, 16.965], ["Ru", 0.001, 7.028, 17.59], ["Ru", 0.001, 0.357, 17.598], ["Al", 1.493, 5.032, 18.268], ["Al", 1.493, 11.693, 18.235], ["Ru", 0.001, 9.707, 18.942], ["Ru", 0.001, 3.034, 18.949], ["Al", 1.493, 7.693, 19.594], ["Al", 1.493, 1.019, 19.597], ["Ru", 0.001, 12.357, 20.258], ["Ru", 0.001, 5.694, 20.272], ["Al", 1.493, 10.363, 20.948], ["Al", 1.493, 3.692, 20.95], ["Ru", 0.001, 1.683, 21.602], ["Ru", 0.001, 8.356, 21.599], ["Al", 1.493, 13.02, 22.262], ["Al", 1.493, 6.353, 22.269], ["Ru", 0.001, 4.351, 22.952], ["Ru", 0.001, 11.022, 22.95]], "upper_crystal": {"fills_the_heights_above_A": 23.269, "vectors_A": [[-2.983, 0.0, 0.0], [0.0, -6.6703, 0.0], [0.0, 2.6681, 1.3341]], "atoms_A": [["Ru", 2.984, 1.69, 14.931], ["Al", 1.493, 2.357, 16.932]]}}, "notes_on_the_results": {"doubts": ["In r²SCAN the guest hardly binds to this boundary, if at all, so it wouldn't gather there. Its site lies 1.6 Å from the plane."]}, "run_times": ["r²SCAN relaxation between two leads, in our DFT code (110 atoms): 31 s on one H200.", "r²SCAN relaxation of a bicrystal and its third vector, in our DFT code, 2 runs (204 atoms): 112 to 133 s each on 32 vCPUs (AMD EPYC, AMD EPYC 9755).", "r²SCAN relaxation between two leads, in our DFT code, 2 runs (110 to 330 atoms): 105 to 706 s each on 32 vCPUs (AMD EPYC).", "r²SCAN transmission in our DFT code (474 atoms): 633 s on one H100.", "PBEsol transmission in our DFT code (474 atoms): 490 s on one H100.", "LAK transmission in our DFT code (474 atoms): 1,266 s on one H100.", "r²SCAN transmission in our DFT code, 2 runs (158 atoms): 688 to 2,362 s each on 32 vCPUs (AMD EPYC, Intel Xeon).", "PBEsol transmission in our DFT code, 2 runs (158 atoms): 1,074 to 2,059 s each on 32 vCPUs (AMD EPYC 9755, Intel Xeon).", "LAK transmission in our DFT code, 2 runs (158 atoms): 971 to 1,485 s each on 32 vCPUs (AMD EPYC, Intel Xeon).", "r²SCAN relaxation of a bicrystal and its third vector, in our DFT code, 2 runs (68 atoms): 95 to 128 s each on 16 vCPUs (Intel Xeon)."]}